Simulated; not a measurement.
{"formula": "Sr2PtAu", "space_group": "P4/mmm", "property": "optical response and colour of a metal", "method": {"name": "r²SCAN", "program": "dft", "known_error": "In our tests on 21 metals, its reflectance near 633 nm missed the measured one by 4 percentage points in the median, but by 19 to 28 in copper, TiN and AuAl₂, and in an earlier test by 38 in VN."}, "notes": ["The spectrum is that of independent particles, without local fields or spin–orbit coupling. The free electrons' damping isn't calculated, but taken as 0.1 eV. The transitions between bands are smeared by 0.1 eV, and their lifetimes, which would smooth peaks and dips, are left out.", "A reflectance is a flat surface's at normal incidence, and the colour is that of its mirror reflection in daylight. They and ε are means over polarisations. The film is free-standing and has that mean ε, and the sunlight is AM1.5G. The sphere is far smaller than the wavelength, and a value for a range is a mean over photon energy.", "r²SCAN puts the filled d bands of Au too high, so any transitions from them begin too low, in a true metal by some tenths of an eV.", "The lowest plasmon is taken as the first energy at which ε₁ rises through zero with an ε₂ under 2, or under 5 if that zero is sharp. The strongest peak of energy loss can lie far higher. Over 8 eV ε₁ often grazes zero, so the plasmon can be many eV wide, and another zero could have counted. Its energy hasn't been tested against measurement."], "caution": "The crystal's structure or ground state is in some doubt; see the notes after the results.", "values": {"unscreened_plasma_energy_of_free_electrons_eV": 4.98, "least_unscreened_plasma_energy_over_polarisations_eV": 4.86, "polarisation_of_plasmon_and_onset": "none, as they are those of the mean ε", "lowest_plasmon_eV": 10.14, "interband_onset_eV": null, "reflectance_percent": {"450 nm": 46, "550 nm": 50, "633 nm": 51, "650 nm": 51}, "permittivity_at_633_nm": {"ε1": 0.53, "ε2": 15}, "interband_ε2": {"0.5 eV": 24, "0.75 eV": 7.6, "1 eV": 4.8, "1.25 eV": 5.4, "1.5 eV": 13, "2 eV": 14, "3 eV": 8.0, "5 eV": 4.1}, "colour_CIELAB": {"L*": 76, "a*": 1, "b*": 4, "C*": 4}, "sunlight_absorbed_by_an_opaque_piece_percent": 46, "daylight_through_a_10_nm_film_percent": 33, "width_of_hyperbolic_range_eV": 0.0, "absorption_of_a_small_sphere_in_water_um2_per_um3": {"400 to 700 nm": 24, "700 to 1350 nm": 11}, "mean_interband_ε2_from_800_to_2500_nm": 8.8}, "structure": {"cell": {"a": 3.73, "c": 7.489}, "sites": [["Sr", "2g", 0, 0, 0.2366], ["Pt", "1c", 0.5, 0.5, 0], ["Au", "1d", 0.5, 0.5, 0.5]], "relaxed_in": "r²SCAN", "starting_structure": "a calculated one from the Open Quantum Materials Database"}, "ground_state": {"method": "r²SCAN", "program": "dft", "energy_above_hull_meV_per_atom": 70, "magnetic_order": "none"}, "notes_on_the_results": {"notes": ["The free electrons' plasma energy is 4.98 eV (5.0 across c and 4.9 along c). The mean ε₁ first rises through zero at 1.28 eV, but with an ε₂ of 6.8 that is too damped to count as a plasmon. The lowest zero that is sharp, or has little loss, is the plasmon at 10.14 eV.", "Up to 8 eV, the mean ε₂ of the transitions between bands has local peaks of 26 at 0.5 eV, 15 at 1.7 eV and 5.1 at 6.1 eV. It is already over 1 at 0.3 eV, the lowest energy that is looked at, so no onset is given. A clear window, in which it stays under 1 just above the plasmon, is looked for only where the plasmon lies under 5 eV.", "At 633 nm, by axis, ε is −4.1 + 14i across c and 9.8 + 16i along c. Depending on the polarisation, it reflects 55% across c and 45% along c, a contrast of 10 points.", "Between 0.5 and 5 eV, a small sphere of it in water absorbs with its most prominent peak at 1.28 eV, where its cross-section for each volume is 17 μm² per μm³ and ε is −4.4 + 4.8i for the polarisation that absorbs most. By 5 eV that cross-section has risen further, to 63. The sphere's plasmon needs ε₁ near −3.5 and a small ε₂.", "From 1.66 eV to 2.31 eV, ε₁ is negative for one polarisation and positive for another, and that is the widest of several such stretches. But to count as hyperbolic it has to be larger in size than ε₂ in both, and no such range is 0.05 eV wide. Within that stretch it comes nearest at 2.07 eV, where ε is −4.0 + 12i across c and 6.0 + 19i along c.", "The remaining notes are on the crystal's structure and ground state.", "The crystal lies 70 meV per atom above another structure of this formula, one from Alexandria in space group P2_1/m."]}, "run_times": {"this_property": ["r²SCAN single point with independent-particle optics (4 atoms, 512 k-points, 75 bands, k·p interpolation between the k-points): 45 s on 4 vCPUs (Intel Xeon)."]}}